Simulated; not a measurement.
{"formula": "MgCo4(P2O7)4", "space_group": "P1", "property": "band gap and magnetic moments under pressure", "method": {"name": "r²SCAN+U (U = 2.3 eV on Co), from cells of slightly less and more volume with the shape and atoms relaxed, at 0 K", "program": "dft", "known_error": "In our tests of r²SCAN on nine mostly stiff crystals without moments, the gap's dE/d ln V was on average 1.0 eV from the measured one and its dE/dP 7 meV per GPa, though a soft crystal's error per GPa can be many times that, and those tests say nothing of a magnet's slopes."}, "notes": ["The remaining notes are on the crystal's structure and ground state.", "In our tests on oxides, the gap in r²SCAN with a U missed measured ones by 0.5 eV on average, and was about as often too wide as too narrow.", "r²SCAN+U can choose the wrong magnetic order, or give one to a crystal that really has none."], "structure": {"cell": {"a": 6.928, "b": 8.085, "c": 9.393, "alpha": 90.77, "beta": 108.44, "gamma": 89.66}, "sites": [["Mg", "1a", 0.0034, -0.0018, 0.0037], ["Co", "1a", 0.1933, 0.1665, 0.4154], ["Co", "1a", 0.2214, 0.2364, 0.9035], ["Co", "1a", 0.6151, 0.665, 0.9284], ["Co", "1a", 0.6454, 0.7156, 0.4332], ["P", "1a", 0.3738, 0.8511, 0.6379], ["P", "1a", 0.4005, 0.5119, 0.138], ["P", "1a", 0.444, 0.0151, 0.2206], ["P", "1a", 0.4528, 0.3552, 0.7027], ["P", "1a", 0.84, 0.9046, 0.2172], ["P", "1a", 0.8496, 0.478, 0.7217], ["P", "1a", 0.9807, 0.9798, 0.6329], ["P", "1a", 0.9959, 0.3942, 0.1263], ["O", "1a", 0.014, 0.2514, 0.0214], ["O", "1a", 0.0111, 0.112, 0.5281], ["O", "1a", 0.0253, 0.0474, 0.7952], ["O", "1a", 0.0173, 0.3369, 0.2819], ["O", "1a", 0.0377, 0.0003, 0.2491], ["O", "1a", 0.0563, 0.3964, 0.769], ["O", "1a", 0.1473, 0.8357, 0.6425], ["O", "1a", 0.1637, 0.5291, 0.1267], ["O", "1a", 0.3047, 0.016, 0.0576], ["O", "1a", 0.3258, 0.349, 0.5397], ["O", "1a", 0.3937, 0.157, 0.3117], ["O", "1a", 0.388, 0.0135, 0.56], ["O", "1a", 0.4131, 0.3453, 0.0614], ["O", "1a", 0.4093, 0.2102, 0.7913], ["O", "1a", 0.4099, 0.7183, 0.5324], ["O", "1a", 0.436, 0.5223, 0.7724], ["O", "1a", 0.4382, 0.6536, 0.0423], ["O", "1a", 0.4442, 0.8482, 0.2921], ["O", "1a", 0.5155, 0.8484, 0.7965], ["O", "1a", 0.5296, 0.521, 0.2982], ["O", "1a", 0.6708, 0.0424, 0.2166], ["O", "1a", 0.6899, 0.3345, 0.7142], ["O", "1a", 0.7773, 0.8963, 0.5811], ["O", "1a", 0.7933, 0.4827, 0.0624], ["O", "1a", 0.8026, 0.5569, 0.5698], ["O", "1a", 0.8028, 0.8477, 0.0527], ["O", "1a", 0.8322, 0.6109, 0.8367], ["O", "1a", 0.8347, 0.7678, 0.3215]], "relaxed_in": "r²SCAN+U (U = 2.3 eV on Co)", "starting_structure": "a calculated one from the Materials Project"}, "values": {"gap_slope_with_pressure_meV_per_GPa": -69.1, "gap_slope_with_log_volume_eV": 3.68, "least_direct_gap_slope_with_log_volume_eV": 2.92, "log_moment_slope_with_log_volume": 0.31, "hydrostatic_bulk_modulus_GPa": 53.2}, "ground_state": {"method": "r²SCAN+U", "program": "dft", "energy_above_hull_meV_per_atom": 113, "band_gap_eV": 0.23, "magnetic_order": "ferrimagnetic", "kind_of_order_is_decided_in_this_method": false}, "notes_on_the_results": {"notes": ["With 1% less and more volume (steps of 0.01 in ln V), and the shape and atoms relaxed, in the same magnetic order, the pressure changes by +0.54 and −0.52 GPa, which is a bulk modulus of 53.2 GPa. Each 1% of volume changes a by 0.35%, b by 0.47% and c by 0.24%, and the angles too.", "The r²SCAN+U gap changes by −37 meV when squeezed and by +36 meV when stretched, so dE/d ln V is 3.68 eV and dE/dP is −69.1 meV per GPa.", "The least direct gap changes by −29 meV when squeezed and by +29 meV when stretched, so its dE/d ln V is 2.92 eV and its dE/dP is −54.9 meV per GPa.", "The integral of the spin density's size, which is 0.42 μB per atom, changes by −0.33% when squeezed and by +0.29% when stretched, so d ln m/d ln V is 0.31."]}, "run_times": {"this_property": ["r²SCAN+U relaxation in a fixed cell, 9 runs (41 atoms, 90 k-points, spin-polarised): from 5.6 min to 18 min (both of those: 10 steps) on 16 vCPUs, summing to 1.7 h.", "r²SCAN+U single point with band energies, 3 runs (41 atoms, 90 k-points, spin-polarised): from 4.9 min to 8.1 min (both of those: bands at 157 k-points) on 16 vCPUs (Intel Xeon), summing to 20 min.", "Together these used 33 vCPU-hours."]}}